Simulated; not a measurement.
{"formula": "AgAlS2", "space_group": "I-42d", "property": "self-trapping of a carrier as a small polaron", "of": {"carrier": "electron"}, "method": {"name": "r²SCAN supercell at one k-point, searched from several distortions in PBEsol, with the carrier's self-interaction avoided by taking its energy from an orbital of the distorted, neutral cell and its forces from a run with a twentieth of it", "program": "VASP 6.6.1, with our DFT code for the permittivities", "known_error": "In 34 cases in oxides and halides, of which only three were free holes, it agreed with measurement on whether a carrier traps itself."}, "notes": ["A starting distortion around a single atom was calculated for Ag and Al, and for no other element.", "The remaining notes are on the crystal's structure and ground state.", "r²SCAN puts Cu's and Ag's filled d levels too high, so such a compound's gap is typically 0.6 to 1.1 eV too narrow, and can close."], "values": {"trapping_energy_eV": 0.0}, "structure": {"cell": {"a": 5.732, "c": 10.34}, "sites": [["Ag", "4a", 0, 0, 0], ["Al", "4b", 0, 0, 0.5], ["S", "8d", 0.2953, 0.25, 0.125]], "relaxed_in": "r²SCAN", "starting_structure": "a measured one from the Crystallography Open Database"}, "ground_state": {"method": "r²SCAN", "program": "our DFT code", "energy_above_hull_meV_per_atom": 0, "magnetic_order": "none"}, "notes_on_the_results": {"notes": ["The supercell has 48 atoms, and its images lie 10.4 Å apart. In that cell, at one mean-value k-point, away from Γ, VASP relaxed three starting distortions with PBEsol, in which none bound the electron, and then the likeliest of them with r²SCAN. In r²SCAN, at that k-point, the undistorted cell's lowest empty orbital is 55% on S, 31% on Ag and 14% on Al, counting only what lies within spheres about the atoms, which would miss much of it if it is s-like.", "No self-trapped electron was found. From the likeliest starting structure it spread too far to count as localised in both functionals, even when the forces that it exerts on the atoms were artificially increased. So the trapping energy is given as 0. A large polaron, wider than the cell, isn't ruled out."]}, "run_times": {"this_property": ["Our DFT code, r²SCAN single point (8 atoms, 75 k-points): 3 s on 4 vCPUs (AMD EPYC).", "Our DFT code, r²SCAN DFPT Γ-point phonons, permittivity and Born charges with their ground state (8 atoms, 5×5×5 k-mesh, 5×5×5 k-mesh for the density and further k-points of its own for the field's response): 40 s on 16 vCPUs (Intel Xeon).", "pydefect, finite-size charge corrections: 2 s on 4 vCPUs (AMD EPYC)."]}}